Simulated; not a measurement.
{"formula": "KY(SeO3)2", "space_group": "Pnma", "property": "effective masses", "method": {"name": "r²SCAN without spin–orbit coupling or phonons, as the bare bands' conductivity masses, averaged over each edge's carriers at 300 K", "program": "The DFT code and BoltzTraP2 26.3.1"}, "notes": ["A carrier's mass is the harmonic mean over directions.", "The distance to the next band is the least at one k-point, among the states within 0.1 eV of the edge.", "Coordinates of k are in the reciprocal axes of the conventional cell.", "The remaining notes are on the crystal's structure and ground state.", "The gap in r²SCAN is typically 20 to 30% too narrow, by our tests."], "caution": "Some of these results are doubtful; see the notes after them.", "structure": {"cell": {"a": 13.432, "b": 5.737, "c": 8.705}, "sites": [["K", "4c", 0.1245, 0.25, 0.0053], ["Y", "4c", 0.4027, 0.25, 0.1925], ["Se", "4c", 0.2057, 0.25, 0.4885], ["Se", "4c", 0.4313, 0.25, 0.7802], ["O", "4c", 0.3255, 0.25, 0.4247], ["O", "4c", 0.475, 0.25, 0.9623], ["O", "8d", 0.0057, 0.5206, 0.2029], ["O", "8d", 0.2085, 0.0186, 0.6101]], "relaxed_in": "r²SCAN", "starting_structure": "a measured one from the Crystallography Open Database"}, "values": {"electron_mass_mₑ": 5.0, "electron_masses_by_direction_mₑ": {"along b": 3.0, "along a": 6.0, "along c": 10}, "electron_density_of_states_mass_mₑ": 10, "effective_density_of_conduction_states_at_300_K_per_cm3": 8.3e+20, "conduction_bottom_at": "near k = (0, 0.1, 0.27)", "distance_to_the_next_conduction_band_eV": 0.0, "hole_mass_mₑ": 2.6, "hole_masses_by_direction_mₑ": {"along a": 1.4, "along c": 2.9, "along b": 8.0}, "hole_density_of_states_mass_mₑ": 3.3, "effective_density_of_valence_states_at_300_K_per_cm3": 1.5e+20, "valence_top_at": "Γ", "distance_to_the_next_valence_band_eV": 0.09}, "ground_state": {"method": "r²SCAN", "program": "dft", "energy_above_hull_meV_per_atom": 0, "magnetic_order": "none"}, "notes_on_the_results": {"on_the_method": {"known_error": "We have no test on bands as narrow as its electrons', whose masses depend strongly on the functional, and whose real carriers often hop as small polarons, while in our tests the holes' masses of nine semiconductors were 13% off HSE06's."}}, "run_times": {"this_property": ["r²SCAN single point with band energies, 6 runs (40 atoms, 16 k-points): from 18 s (bands at 24 k-points) to 2.1 min (bands at 320 k-points) on 16 vCPUs (AMD EPYC), summing to 8.6 min.", "r²SCAN single point with band energies (40 atoms, 16 k-points, bands at 1 k-point): 25 s on 4 vCPUs (AMD EPYC).", "BoltzTraP2, band interpolation and Boltzmann transport (40 atoms, 10 bands, 681 irreducible k-points): 21 s on 4 vCPUs (AMD EPYC).", "Together these used 2.3 vCPU-hours."]}}